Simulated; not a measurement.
{"formula": "SiAs", "space_group": "C2/m", "property": "point defect", "of": {"defect": "C on As's site", "site": ["As", "4i", 0.3342, 0, 0.3282]}, "method": {"name": "r²SCAN+rVV10 supercell at one k-point, searched from several starting structures in PBEsol, corrected for its size, and set against HSE06's band edges", "program": "VASP 6.6.1, with our DFT code for the band edges and the permittivity, and pydefect 0.10.1 for the correction", "known_error": "Twenty-four acceptors' levels were 0.26 eV from measured ones on average, and mostly too deep; formation energies were 0.5 eV off for Schottky and Frenkel pairs, nearly all in halides, and a like calculation of neutral oxygen vacancies was 0.8 eV off."}, "notes": ["The remaining notes are on the crystal's structure and ground state.", "The gap in r²SCAN+rVV10 is typically 20 to 30% too narrow, by our tests."], "caution": "Some of these results are doubtful; see the notes after them.", "values": {"host_band_gap_eV": 1.52, "stable_charges": [0, -1], "transition_levels": [{"charges": "0/-1", "above_valence_band_eV": 0.39, "below_conduction_band_eV": 1.14}], "formation_energy_with_fermi_level_at_valence_band_top_eV": {"+1": 2.77, "0": 2.2, "-1": 2.58}, "formation_energy_with_fermi_level_in_mid_gap_eV": 1.82, "growth_for_these_energies": {"favours_the_defect": "most", "chemical_potentials_from_elements_at_0_K_eV": {"C": -0.51, "As": -0.09}, "in_equilibrium_with": ["solid SiC from the Materials Project"]}, "unpaired_electrons": {"0": 1, "-1": 0}, "capture_of_a_carrier": {"charge_before": 0, "captures": "electron", "zero_phonon_line_eV": 1.14, "relaxation_energy_eV": 0.12, "mean_phonon_energy_meV": 48, "huang_rhys_factor": 2.5, "classical_barrier_to_nonradiative_capture_eV": 2.18, "emission_peak_if_radiative_eV": 1.02, "emission_width_at_300_K_eV": 0.21}}, "structure": {"cell": {"a": 16.235, "b": 3.67, "c": 9.63, "beta": 107.04}, "sites": [["Si", "4i", 0.0665, 0, 0.0901], ["Si", "4i", 0.2629, 0, 0.7063], ["Si", "4i", 0.368, 0, 0.5853], ["As", "4i", 0.0383, 0, 0.322], ["As", "4i", 0.3342, 0, 0.3282], ["As", "4i", 0.3496, 0, 0.9524]], "relaxed_in": "r²SCAN+rVV10", "starting_structure": "a calculated one from the Open Quantum Materials Database"}, "ground_state": {"method": "r²SCAN+rVV10", "program": "our DFT code", "energy_above_hull_meV_per_atom": 0, "magnetic_order": "none"}, "notes_on_the_results": {"notes": ["Charges from +1 to −1 were calculated, in a supercell of 48 atoms whose images lie 9.8 Å apart. There, at one mean-value k-point, away from Γ, VASP relaxed eight defect structures with PBEsol, and then, with r²SCAN+rVV10, the best at each charge that the defect held. A relaxation stops, often at its first step in the second functional, once it is predicted to gain under 4 meV more in the first or 8 meV in the second, and that gain is counted. One that runs out of steps may have up to 50 meV left. The size correction (after Kumagai and Oba) uses a static permittivity of 7.7 to 11.7 by axis. Of three sites it is on the one that is lowest at a charge of −1, by 0.16 and 0.23 eV in PBEsol. Its other charges were started only there, and on another site its levels may differ.", "Aligned by the mean electrostatic potential, HSE06's valence-band top lies 0.18 eV below r²SCAN+rVV10's, and its conduction-band bottom 0.20 eV above r²SCAN+rVV10's, whose gap is 1.15 eV with the supercell's settings. Unless it is said below, a deep level stays put while those edges move, so its depth changes by that edge's shift.", "At a charge of −1, it has 3 Si at 1.83 Å, where As had 3 Si at 2.38 Å, and lies 0.9 Å off the site. At a charge of 0, with one unpaired electron and 45% of the atoms' spin on one C, it has 3 Si at 1.85 Å, where As had 3 Si at 2.38 Å, and lies 0.9 Å off the site.", "At a charge of 0 the defect can capture an electron from the conduction-band bottom, which frees 1.14 eV. The atoms then move, by 1.0 amu^½ Å in mass-weighted distance, and give 0.12 eV to phonons, so the emission peaks at 1.02 eV. Of that relaxation, 0.02 eV is the correction for the cell's size, mostly for the ions' polarisation beyond it. The motion and its forces are only those within the cell. By the forces that set off that motion, the phonons' mean energy is 48 meV, and so the Huang–Rhys factor is 2.5. That makes the band 0.18 eV wide at half its height in the cold, and 0.21 eV at 300 K. The two states' parabolas cross 2.2 eV up, which is the classical barrier to capture without light. Any error in HSE06's gap passes into these energies. Stiff modes rule the phonons' mean energy, so the Huang–Rhys factor is a lower bound. In our tests in GaN, this method's emission peaks were 0.15 to 0.9 eV too low.", "At a charge of +1, where it isn't stable, the last carriers may be the band's own, which only so small a cell holds near the defect. Only the nearest neighbours are listed, so longer bonds may be left out."]}, "run_times": {"this_property": ["Our DFT code, r²SCAN single point, 2 runs (12 atoms): 6 s (36 k-points) and 26 s (144 k-points) on 4 vCPUs (Intel Xeon).", "Our DFT code, r²SCAN single point with band energies, 5 runs (12 atoms): from 7 s (36 k-points, bands at 15 k-points) to 22 s (36 k-points, bands at 90 k-points) on 4 vCPUs, summing to 61 s.", "Our DFT code, HSE06 single point with band energies (12 atoms, 60 k-points, bands at 4 k-points): 1.9 min on 16 vCPUs (AMD EPYC).", "Our DFT code, r²SCAN DFPT Γ-point phonons, permittivity and Born charges with their ground state (12 atoms, 96 k-points, further k-points of its own for the field's response): 77 s on 16 vCPUs (AMD EPYC).", "pydefect, finite-size charge corrections, 10 runs: 2 to 3 s each on 4 vCPUs (AMD EPYC), summing to 22 s.", "Its runs, timed or not, include those on the perfect crystal, and any on an element, but not those behind its hull of competing phases."]}}